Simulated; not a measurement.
{"formula": "Ba2CuSi2O7", "space_group": "C2/c", "property": "a calculation that gave no result", "of": {"calculation": "magnetocrystalline anisotropy", "settings": {"functional": "r2SCAN", "self-consistent": false}}, "method": {"name": "magnetocrystalline anisotropy, for the crystal as relaxed in r²SCAN+U (U = 3 eV on Cu)", "program": "dft"}, "notes": ["The remaining notes are on the crystal's structure and ground state.", "A real form can lie above another if it is made at high pressure or temperature. DFT can also misrank two forms, as r²SCAN puts rutile above anatase, and hcp Co above bcc.", "In our tests on ten oxides and oxychlorides of divalent Cu, the gap in r²SCAN with a U missed measured ones by 0.4 eV on average, and was from 1.0 too narrow to 0.4 too wide.", "r²SCAN+U can choose the wrong magnetic order, or give one to a crystal that really has none."], "caution": "The crystal's structure or ground state is in some doubt; see the notes after the results.", "structure": {"cell": {"a": 8.62, "b": 10.454, "c": 8.494, "beta": 109.56}, "sites": [["Ba", "8f", 0.2296, 0.0428, 0.4701], ["Cu", "4e", 0, 0.7418, 0.25], ["Si", "8f", 0.1146, 0.2699, 0.1409], ["O", "4e", 0, 0.3268, 0.25], ["O", "8f", 0.044, 0.3441, 0.9632], ["O", "8f", 0.102, 0.117, 0.1321], ["O", "8f", 0.203, 0.1761, 0.7539]], "relaxed_in": "r²SCAN+U (U = 3 eV on Cu)", "starting_structure": "a calculated one from the Materials Project"}, "ground_state": {"method": "r²SCAN+U", "program": "dft", "energy_above_hull_meV_per_atom": 24, "magnetic_order": "antiferromagnetic"}, "notes_on_the_results": {"notes": ["The anisotropy is not settled, since second variation couldn't be solved, and self-consistent runs alone aren't made for an order of so low a symmetry. The finest k-mesh has 30 points, with a smearing of 0.05 eV.", "The remaining notes are on the crystal's structure and ground state.", "Another structure of this formula, a measured one (COD 9014399) in space group P-42_1m, lies 9 meV per atom below the crystal."]}, "run_times": {"this_calculation": ["r²SCAN single point with force-theorem magnetic anisotropy, stopped by an error (24 atoms, 30 k-points, spin-polarised): 72 s on 16 vCPUs (Intel Xeon).", "r²SCAN single point (24 atoms, 30 k-points, spin-polarised): 22 s on 16 vCPUs (AMD EPYC).", "pymatgen, Ewald sums of magnetic dipoles: 1 s on 4 vCPUs (Intel Xeon).", "Together these used 25 vCPU-minutes."]}}